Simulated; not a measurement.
{"film": "CuAl2", "face": "θ-CuAl₂(001)", "precursor": "[Cu(iPr-amd)]2", "co_reactants": ["AlCl3", "H2"], "abbreviations": {"HiPr-amd": "N,N'-diisopropylacetamidine, C8H18N2", "iPr-amd": "N,N'-diisopropylacetamidinate, C8H17N2"}, "about": "A calculated cycle of thermal atomic layer deposition (ALD), in growth on one face of the film itself, so it says nothing of nucleation on another material. Its values are calculated, and use a measurement only where they say so. The precursor and the process may never have been tried, and volatility wasn't calculated. * marks an adsorbed species, (g) a gas and (s) a solid. Formulas show which atoms are joined, and no multiple bonds.", "caveat": "In rev-vdW-DF2's tests of this slab with Cl, CO and an adatom, a finer k-mesh than the energies' moved an energy of adsorption by up to 0.07 eV (5.8%), a wider cell (where the site was the same) by 0.02 eV (1.8%), and more held layers by 0.10 eV (8.0%), where the percentages are of those energies' mean size. The film is taken to be this form of the crystal, though it may grow in another, or be amorphous.", "series": ["Thermal ALD on θ-CuAl₂(001) with AlCl3 and then H2, in which the metal's precursor changes", "Thermal ALD on θ-CuAl₂(001) from [Cu(iPr-amd)]2, in which the co-reactant changes", "Thermal ALD from [Cu(iPr-amd)]2 and AlCl3 and then H2, in which the film or its face changes"], "conditions": "[Cu(iPr-amd)]2 at 10 Pa for 2 s, then AlCl3 at 100 Pa for 10 s, then H2 at 100 Pa for 10 s, each followed by 5 s in vacuum. Single Cu(iPr-amd) units are in equilibrium with larger molecules, which are taken to land as such units with no barrier. Single AlCl3 units are in equilibrium with larger molecules, which are taken to land as such units with no barrier.", "method": {"slab": "The slab was cut from the crystal at rev-vdW-DF2's lattice (a = 6.044, c = 4.870 Å), and is 7.1 Å thick, with its lowest 55% of atoms held and Al outermost. In rev-vdW-DF2 it had the lowest surface energy of 29 endings of 9 low-index faces that aren't polar, each in its smallest cell, at chemical potentials midway between those of the film's equilibria with its two neighbouring solids.", "dft": "Plane-wave PAW DFT in our DFT code. Each adsorbed fragment and each step was calculated alone on a slab about 11 to 14 Å wide. Learned potentials proposed poses and paths, and rev-vdW-DF2 gave the structures and the adsorbates' harmonic vibrations. r²SCAN+rVV10, optB88-vdW and RPBE are single points on those. optB88-vdW is close kin to rev-vdW-DF2, so their agreement shows little. RPBE has no dispersion, and can leave a molecule unbound on those structures, which acts as a false barrier to its landing, so its kinetics means little for bulky precursors.", "network": "The steps were listed by rule: the loss of each ligand, the scissions of small fragments, chosen transfers of H and of ligands, and the ways to volatile products. A step outside that list may be faster. A metal complex or silane that any of our cycles doses is taken only in the pose in which it lands, even where a step makes it on the face. Some have a form that is lower by 0.2 to about 2 eV, so such a step can be far too slow. A larger ligand breaks down only by the one or two routes that a rough search with the learned potential PET-MAD found easiest, and takes H in one order. That choice matters: for one Ru precursor, adding other cycles' carbon fragments cut the growth 7 to 600 times, and the precursor's own deposition thousands of times. The co-reactant by itself runs on all this cycle's steps, which depend on the precursor's ligands, so its own deposit, and whether growth counts as self-limited, can differ greatly between cycles on one face.", "rates": "Harmonic transition-state theory, on the adsorbates' own modes less a saddle's lowest, with those under 50 cm⁻¹ raised to that, and ideal gases with their full entropy. There's no tunnelling, and equivalent paths count once. Diffusion and a molecule's landing in its adsorbed state are assumed to have no barrier. An atom joins or leaves a solid, with no barrier, as a bare adatom. On a flat face a lone one usually lies well above the solid, so the last ligand may leave more easily at a real step or island. A metal atom can also do so with one of the face's O, as at a kink, and in a further run with one halogen. Either can give etching, which may or may not be real. Where DFT's layers of a compound film's own elements, or of Al or Zn, gather into islands, atoms also pass straight between those and the solids, which can speed etching as well as growth, though a step's values are a lone adatom's. Other atoms first have to leave theirs.", "simulation": "Our own mean-field rate equations, with 15 sites a nm² and nothing fitted to measurements, ran from the clean face for up to 100 cycles. Residues can go on building up for thousands, so even a growth that isn't marked as still changing may later fall, or stop. By-products never return, one with a metal, Si or B but no C or H leaves no faster than its vapour pressure in that functional allows (where it isn't also a reactant, and the calculated solids and 100 Pa of O2 can make it up; RPBE's is often many powers of ten above the others', and can give false etching), and the face keeps its structure. In a cycle, residues stay on top and block the face, and a solid that their chemical potentials favour is only noted. The precursor was also run by itself, on the steps that all its cycles on this face share, and once more with its metal's carbides, nitrides, oxides and phosphides free to grow and one atomic layer of the film within reach. Any carbon of its own can also become graphite, with no barrier, in a third such run, and in no other. In those three its own O, and its N except on a nitride, are crowded as its other fragments are. No other solid has a surface of its own, so the model can miss the growth of an oxide that ends a real window. The cycles ended sooner only where they repeated exactly, or were very slow to integrate. Any others are marked as still changing if their deposit varied by over 5% plus 0.005 atoms a nm² in the last 30, unless they swing. A swing's mean can depend on the time steps. The metal and each calculated compound of the film's two elements can grow, with no barrier to nucleation or to mixing, though a bare metal atom reaches a compound only through its pure solid, and one atomic layer of the earlier film can react in each cycle, or in the whole of a reactant's run by itself. Many windows rest on that depth. Bare foreign adatoms that are under 1e-20 a site name no solid, unless the face also holds islands of them, or bare carbon chains.", "crowding": "A fragment's binding weakens as in DFT's layers of it, or of one with the same two or more atoms other than H, and steeply beyond the densest, which a small cell can make too sharp for a large ligand. Any other, and NH3, is raised by the layer's spreading pressure times its van der Waals footprint, and if it's volatile by at most its binding. Any attraction in DFT's layers is left out, unless single atoms gather into islands. A gas with a calculated vapour pressure counts as volatile above 1e-4 Pa, a sharp switch that can itself start or stop the growth. Only this cycle's own layers lend their curves, so another cycle on this face may crowd the same fragment differently. A molecule that may lie on top of the layer takes almost no room, so one that evaporates slowly can pile up past a layer. A metal complex's saddle is raised as its reactants are, and any other by the mean of its two sides. There are no hydrogen bonds between unlike species, so NH3 and H2O are hindered too much. In 5678 of our rev-vdW-DF2 calculations of a fragment or a saddle in a layer of another, made after this rule was chosen, the mean rise was 0.52 eV, and 0.80 eV by this rule, whose mean error was 0.50 eV (77% of the rises' mean size). 40% of those layers were of O, CO, Cl or F, and 75% on pure metals. A full layer can jam, since a step's products need their whole size in it, which can give a false lack of growth. Growth can be very sensitive to those sizes: making one residue 7% smaller cut one cycle's a hundredfold, and giving fragments that differ only in H their own sizes, in place of one, moved some onsets by over 200 K, in several functionals alike. The model also assumes that H crowds only H, that bare metal atoms crowd only each other, that a co-reactant's own O, N, halogen, Si, B, Al or Zn species crowd only each other (but for O beside a halide or oxide precursor), and that all the rest crowd each other. In DFT's layers those groups do crowd each other. The assumption stands in for a real layer's defects and for reactions on top of it, so the groups' amounts can add up to more than a real face holds. One further run has a single group. Where a layer was calculated in two cells, and its lone fragment binds more strongly in the wider one than in the narrower, that gain is left out, as is any smaller repulsion."}, "checks_against_measurements": ["This model missed our pass mark against published processes (70% of each outcome right, and temperatures within 50 K, better than guessing their median and 75% in order). So did an earlier version, whose cases guided its changes. It ran at its own doses, on flat faces, and is fitted to no case, but wasn't built blind to any. Growth counted, self-limited or not, at any temperature that the paper tried, unless one foreign solid stayed favoured. The figures are rev-vdW-DF2's. Its new cases are too few for a pass. Of 6 processes that grew the metal, it grew it in 3, but all of those are just old cases with one more dose. In 6 that grew an oxide or a nitride, it grew no metal, but nothing else either. For 7 precursors, its temperatures of decomposition were a mean 219 K from the published ones (42% of the absolute temperature; +162 K with its sign), or 120 K (23%; +40 K) if their carbon can become graphite, against 85 K for guessing their median. Many of the published ones are only upper bounds, and one is disputed. On the old cases, which are no test of the changes, it grew the metal in 19 of the 24 that did (RPBE in 4, and rev-vdW-DF2 in 2 if every adsorbate crowds every other), and wrongly in 3 of the 11 that didn't. It was off by 78 K (16%; +58 K) in 18 lowest reported temperatures of growth, against 47 K for guessing, and by 267 K (50%; +255 K) in 8 of decomposition, or 126 K (24%; +37 K) with graphite, against 86 K. Temperatures outside 50 to 650 °C count as those ends, and without graphite 9 of the 15 precursors didn't decompose below 650 °C. Most of the processes that grew the metal burn the ligands of Ru, Rh or Ir, and none confirms the model's growth from a chloride, or of a silicide or an aluminide.", "Against the tabulated enthalpies of 26 whole reactions of 12 precursors (halides, carbonyls and RuO₄), for each molecule of precursor, the mean absolute error was 1.57 eV (47% of the mean size) in rev-vdW-DF2, 1.59 (47%) in r²SCAN+rVV10, 1.94 (57%) in optB88-vdW and 1.76 (52%) in RPBE. Every one was too far uphill in every method, so the methods' spread doesn't show this error. VASP repeated three of them in all but RPBE, and was a further 0.05 to 0.36 eV uphill (2% to 13% of the error). In rev-vdW-DF2, 93 differences between them of over 0.3 eV (5.1 on average) were 15% off, and 95% had the right sign. So rev-vdW-DF2 missed our pass mark (0.5 eV and 15%). For 3 that burn two precursors' ligands, the mean absolute error was 5.53 eV (8.9% of the mean size) in rev-vdW-DF2, 4.46 (7.1%) in r²SCAN+rVV10, 5.67 (9.1%) in optB88-vdW and 4.88 (7.8%) in RPBE. So rev-vdW-DF2 missed our pass mark (the same).", "Against 15 barriers of small molecules on Ru, Rh, Ir and NiAl, derived from measurements (three are those of functionals that match molecular beams, one of them RPBE), the mean absolute error was 0.41 eV (46% of the mean size) in rev-vdW-DF2, 0.50 (55%) in r²SCAN+rVV10, 0.35 (39%) in optB88-vdW and 0.16 (18%) in RPBE. On average rev-vdW-DF2 put the 7 from the gas 0.56 eV (77%) too low, the 5 splittings on the surface 0.29 eV (31%) too low and the 3 recombinations 0.28 eV (22%) too high. In rev-vdW-DF2, 29 differences between them of over 0.2 eV (0.87 on average) were 58% off, and 86% had the right sign. So rev-vdW-DF2 missed our pass mark (0.2 eV and 25%, with differences under 50% off and 85% right in sign). RPBE met it. Trends between faces are barely tested. No measured case had a halogen, a precursor or a large ligand, or was on Mo or a silicide.", "Against 9 binding energies of H, O and small molecules on Ru, Rh and Ir, derived from measurements, the mean absolute error was 0.33 eV (29% of the mean size) in rev-vdW-DF2, 0.49 (43%) in r²SCAN+rVV10, 0.33 (29%) in optB88-vdW and 0.29 (25%) in RPBE. In rev-vdW-DF2, all of them were too strong. RPBE's error is mostly that of NH₃ and two alkanes, which it binds too weakly or not at all. In rev-vdW-DF2, 7 differences between them of over 0.2 eV (0.61 on average) were 25% off, and 100% had the right sign. So rev-vdW-DF2 missed our pass mark (0.2 eV and 25%, with differences under 50% off and 85% right in sign). Trends between faces are barely tested. No measured case had a halogen, a precursor or a large ligand, or was on Mo or a compound."], "this_network": {"fragments": 85, "steps": {"with a saddle": 118, "with no saddle on their lowest proposed path": 2, "with an estimated top": 1, "dropped, since a fragment of theirs falls apart by itself": 1}, "layers": 16}, "how_steps_are_given": "Each functional's list is the reaction energy and the barrier (electronic, in eV), and log10 of the rate constant per second at 200, 300 and 400 °C. All are for the bare face, and count from reactants that lie apart, so crowding changes them. A rate is the constant times each reactant's coverage, and a landing's is for one site at its dose's pressure. The bonds and the prefactor are rev-vdW-DF2's, and the prefactor goes with the electronic barrier at 300 °C. The lists of fastest steps rank only scissions, chosen transfers and desorption, and not additions or most other reverse steps, which may be faster.", "cycle": {"simulation": "rev-vdW-DF2's at 400 °C", "outcome": "no growth of CuAl2", "route": "A closed route for one unit of film, which doesn't run at any useful rate. It's pieced together from the commonest steps in any of that simulation's cycles, with a preference for taking up a co-reactant and for ordinary by-products.", "net": {"reaction": "1/2 [Cu(iPr-amd)]2(g) + 3/2 [AlCl3]2(g) + 11/2 H2(g) → CuAl2(s) + AlH2(iPr-amd)(g) + 9 HCl(g)", "electronic energy, and free energy at 200, 300 and 400 °C with each gas at 1 bar, in eV": {"rev-vdW-DF2": [9.24, 7.11, 6.68, 6.25], "r²SCAN+rVV10": [9.8, 7.67, 7.23, 6.81], "optB88-vdW": [10.0, 7.87, 7.43, 7.01], "RPBE": [8.42, 6.29, 5.85, 5.43]}, "agreement": "The functionals agree on the sign at 300 °C, where they differ by up to 1.58 eV, or 23% of its mean size.", "by_other_methods": {"about": "Enthalpy at 298 K, partly from measurement. The gases and the solid's free atoms are in each method, in Gaussians, with rev-vdW-DF2's vibrations. The atoms condense by their elements' measured enthalpies of sublimation (CRC Handbook, 2000), and a compound forms from its elements in rev-vdW-DF2. It has no spin–orbit coupling, whose lowering of a heavy atom would put deposition further downhill. No rate or simulation uses it. Against the tabulated enthalpies of 12 reductions of gaseous halides and oxides by H₂, the mean absolute error was 0.46 eV (20% of the mean size) in ωB97M-V, 0.55 (23%) in ωB97M(2) and 0.35 (15%) in CCSD(T). So ωB97M-V missed our pass mark (0.5 eV and 15%). On the 26 reactions by which the slabs' methods were checked, the mean absolute error was 0.72 eV (21% of the mean size) in ωB97M-V, 0.85 (25%) in ωB97M(2) and 0.32 (9.4%) in CCSD(T). On the 3 that burn ligands, the mean absolute error was 1.68 eV (2.7% of the mean size) in ωB97M-V, 1.68 (2.7%) in ωB97M(2) and 0.32 (2.1%) in CCSD(T) (on the 1 that gave a value). No scored case had Rh or Ir.", "enthalpy_at_25_°C_eV": {"ωB97M-V": 9.72, "ωB97M(2)": 9.94}}}, "doses": [{"dose": "[Cu(iPr-amd)]2", "sum": "1/2 CuAl2(s) + 1/2 [Cu(iPr-amd)]2(g) + 2 CH* → 3/2 Cu(s) + AlH2(iPr-amd)(g) + 2 C*", "steps": [{"step": "[Cu(iPr-amd)]2(g) → 2 Cu(iPr-amd)*", "times": "1/2", "rev-vdW-DF2": [-4.23, 0.0, 3.6, 3.6, 3.5], "r²SCAN+rVV10": [-4.42, 0.0, 3.6, 3.6, 3.5], "optB88-vdW": [-4.39, 0.0, 3.6, 3.6, 3.5], "RPBE": [-2.21, 0.0, 3.6, 3.6, 3.5]}, {"step": "Cu(iPr-amd)* → Cu* + iPr-amd*", "rev-vdW-DF2": [-0.09, 0.62, 5.9, 7.0, 7.8], "r²SCAN+rVV10": [-0.16, 0.74, 4.6, 6.0, 6.9], "optB88-vdW": [-0.16, 0.57, 6.4, 7.4, 8.2], "RPBE": [0.02, 0.77, 4.2, 5.7, 6.7], "bonds_at_the_saddle": "Cu–N 2.91 Å", "log10_prefactor": 12.5}, {"step": "CH* → C* + H*", "times": "2", "rev-vdW-DF2": [1.11, 2.21, -8.6, -4.7, -2.0], "r²SCAN+rVV10": [1.32, 2.46, -11.2, -6.9, -3.9], "optB88-vdW": [1.06, 2.19, -8.4, -4.6, -1.9], "RPBE": [1.08, 2.26, -9.1, -5.2, -2.4], "bonds_at_the_saddle": "C–H 1.74 Å", "log10_prefactor": 14.7}, {"step": "Cu* → Cu(s)", "reaction_energy_eV": {"rev-vdW-DF2": -0.4, "r²SCAN+rVV10": -0.4, "optB88-vdW": -0.36, "RPBE": -0.32}}, {"step": "1/2 CuAl2(s) → 1/2 Cu(s) + Al*", "reaction_energy_eV": {"rev-vdW-DF2": 0.31, "r²SCAN+rVV10": 0.4, "optB88-vdW": 0.26, "RPBE": 0.27}}, {"step": "Al* + iPr-amd* → Al(iPr-amd)*", "note": "Its lowest proposed path had no saddle. Any further barrier is the height of a pose on that path over the lowest one.", "rev-vdW-DF2": [0.33, 4.9, 6.2, 7.1], "r²SCAN+rVV10": [0.2, 0.77, 4.3, 5.7, 6.7], "optB88-vdW": [0.37, 0.75, 4.5, 5.9, 6.8], "RPBE": [0.84, 0.92, 2.8, 4.4, 5.6], "log10_prefactor": 12.5}, {"step": "Al(iPr-amd)* + H* → AlH(iPr-amd)*", "rev-vdW-DF2": [-0.35, 0.22, 12.0, 12.5, 12.9], "r²SCAN+rVV10": [-0.22, 0.38, 10.3, 11.1, 11.7], "optB88-vdW": [-0.45, 0.16, 12.6, 13.0, 13.1], "RPBE": [-0.35, 0.0, 13.0, 13.1, 13.1], "bonds_at_the_saddle": "Al–H 2.81 Å", "log10_prefactor": 14.5}, {"step": "AlH(iPr-amd)* + H* → AlH2(iPr-amd)*", "rev-vdW-DF2": [-0.27, 0.31, 10.8, 11.5, 12.0], "r²SCAN+rVV10": [-0.7, 0.14, 12.6, 13.0, 13.1], "optB88-vdW": [-0.11, 0.41, 9.7, 10.6, 11.2], "RPBE": [-0.12, 0.0, 13.0, 13.1, 13.1], "bonds_at_the_saddle": "Al–H 2.88 Å", "log10_prefactor": 14.2}, {"step": "AlH2(iPr-amd)* → AlH2(iPr-amd)(g)", "rev-vdW-DF2": [1.86, 1.86, 1.8, 5.2, 7.6], "r²SCAN+rVV10": [2.21, 2.21, -2.0, 2.1, 4.9], "optB88-vdW": [1.9, 1.9, 1.4, 4.9, 7.3], "RPBE": [-0.1, 0.0, 13.0, 13.1, 13.1], "log10_prefactor": 21.6}]}, {"dose": "AlCl3", "sum": "3/2 Cu(s) + 3/2 [AlCl3]2(g) → 3/2 CuAl2(s) + 9 Cl*", "steps": [{"step": "[AlCl3]2(g) → 2 AlCl3*", "times": "3/2", "rev-vdW-DF2": [-2.4, 0.0, 4.6, 3.9, 2.5], "r²SCAN+rVV10": [-2.17, 0.0, 4.7, 4.5, 3.7], "optB88-vdW": [-2.55, 0.0, 4.7, 4.1, 2.8], "RPBE": [-1.34, 0.0, 2.6, 1.1, 0.0]}, {"step": "AlCl3* → AlCl2* + Cl*", "times": "3", "rev-vdW-DF2": [0.07, 0.28, 10.0, 10.5, 10.9], "r²SCAN+rVV10": [0.07, 0.33, 9.4, 10.0, 10.5], "optB88-vdW": [0.01, 0.28, 10.0, 10.5, 10.8], "RPBE": [0.0, 0.26, 10.2, 10.7, 11.0], "bonds_at_the_saddle": "Al–Cl 3.22 Å", "log10_prefactor": 13.0}, {"step": "AlCl2* → AlCl* + Cl*", "times": "3", "rev-vdW-DF2": [0.21, 0.42, 8.5, 9.3, 9.9], "r²SCAN+rVV10": [0.35, 0.57, 6.9, 8.0, 8.7], "optB88-vdW": [0.29, 0.45, 8.3, 9.1, 9.7], "RPBE": [0.28, 0.35, 9.3, 9.9, 10.4], "bonds_at_the_saddle": "Al–Cl 3.20 Å", "log10_prefactor": 13.0}, {"step": "AlCl* → Al* + Cl*", "times": "3", "rev-vdW-DF2": [-0.26, 0.14, 10.9, 11.1, 11.3], "r²SCAN+rVV10": [-0.25, 0.22, 10.0, 10.4, 10.7], "optB88-vdW": [-0.29, 0.11, 11.2, 11.4, 11.6], "RPBE": [-0.35, 0.1, 11.4, 11.5, 11.7], "bonds_at_the_saddle": "Al–Cl 3.68 Å", "log10_prefactor": 12.4}, {"step": "Cu(s) + Al* → CuAl(s)", "times": "3/2", "reaction_energy_eV": {"rev-vdW-DF2": -0.51, "r²SCAN+rVV10": -0.64, "optB88-vdW": -0.46, "RPBE": -0.46}}, {"step": "CuAl(s) + Al* → CuAl2(s)", "times": "3/2", "reaction_energy_eV": {"rev-vdW-DF2": -0.12, "r²SCAN+rVV10": -0.16, "optB88-vdW": -0.06, "RPBE": -0.08}}]}, {"dose": "H2", "sum": "11/2 H2(g) + 9 Cl* + 2 C* → 9 HCl(g) + 2 CH*", "steps": [{"step": "H2(g) → H2*", "times": "11/2", "rev-vdW-DF2": [-0.05, 0.0, 5.8, 5.7, 5.7], "r²SCAN+rVV10": [-0.05, 0.0, 5.8, 5.7, 5.7], "optB88-vdW": [-0.06, 0.0, 5.8, 5.7, 5.7], "RPBE": [0.01, 0.01, 5.8, 5.7, 5.7]}, {"step": "H2* → 2 H*", "times": "11/2", "rev-vdW-DF2": [-0.13, 0.63, 3.9, 4.9, 5.5], "r²SCAN+rVV10": [-0.1, 0.56, 4.7, 5.5, 6.0], "optB88-vdW": [-0.22, 0.68, 3.5, 4.5, 5.2], "RPBE": [-0.07, 0.73, 2.8, 4.0, 4.7], "bonds_at_the_saddle": "H–H 1.10 Å", "log10_prefactor": 10.4}, {"step": "Cl* + H* → HCl*", "times": "9", "rev-vdW-DF2": [1.48, 1.54, -3.3, -0.4, 1.6], "r²SCAN+rVV10": [1.49, 1.53, -3.1, -0.3, 1.6], "optB88-vdW": [1.62, 1.69, -4.8, -1.7, 0.5], "RPBE": [1.35, 1.51, -2.9, -0.1, 1.8], "bonds_at_the_saddle": "Cl–H 1.43 Å", "log10_prefactor": 13.1}, {"step": "HCl* → HCl(g)", "times": "9", "rev-vdW-DF2": [0.23, 0.23, 11.9, 12.2, 12.4], "r²SCAN+rVV10": [0.23, 0.23, 12.0, 12.3, 12.5], "optB88-vdW": [0.26, 0.26, 11.7, 12.0, 12.3], "RPBE": [0.06, 0.06, 13.0, 13.1, 13.1], "log10_prefactor": 14.3}, {"step": "C* + H* → CH*", "times": "2", "rev-vdW-DF2": [-1.11, 1.1, 1.9, 3.8, 5.2], "r²SCAN+rVV10": [-1.32, 1.13, 1.5, 3.5, 4.9], "optB88-vdW": [-1.06, 1.13, 1.5, 3.5, 4.9], "RPBE": [-1.08, 1.18, 0.9, 3.1, 4.6], "bonds_at_the_saddle": "C–H 1.74 Å", "log10_prefactor": 13.5}]}]}, "competing_reactions": {"fastest_steps_of_each_reactant_and_ligand": {"Cu(iPr-amd)*": [{"step": "Cu(iPr-amd)* → Cu* + iPr-amd*", "values": "as above"}, {"step": "Cu(iPr-amd)* + H* → Cu* + HiPr-amd*", "note": "Its top is the highest of several saddles.", "rev-vdW-DF2": [0.07, 1.39, -1.6, 1.0, 2.8], "r²SCAN+rVV10": [-0.15, 1.38, -1.5, 1.0, 2.8], "optB88-vdW": [0.08, 1.51, -2.9, -0.1, 1.8], "RPBE": [0.6, 1.48, -2.5, 0.2, 2.1], "bonds_at_the_saddle": "Cu–N 2.03 Å, N–H 1.39 Å", "log10_prefactor": 13.2}, {"step": "Cu(iPr-amd)* → Cu(CH3CH(CH2)NC(CH3)NCH(CH3)CH3)* + H*", "rev-vdW-DF2": [0.21, 1.45, -1.5, 0.9, 2.6], "r²SCAN+rVV10": [0.29, 1.47, -1.6, 0.8, 2.5], "optB88-vdW": [0.12, 1.51, -2.1, 0.4, 2.2], "RPBE": [0.29, 1.59, -3.0, -0.3, 1.5], "bonds_at_the_saddle": "C–H 1.51 Å", "log10_prefactor": 13.7}, {"step": "Cu(iPr-amd)* → Cu(iPr-amd)(g)", "rev-vdW-DF2": [4.31, 4.31, -25.3, -17.5, -12.0], "r²SCAN+rVV10": [4.68, 4.68, -29.1, -20.6, -14.7], "optB88-vdW": [4.43, 4.43, -26.5, -18.5, -12.9], "RPBE": [2.87, 2.87, -9.9, -4.8, -1.2], "log10_prefactor": 20.5}], "AlCl3*": [{"step": "AlCl3* → AlCl2* + Cl*", "values": "as above"}, {"step": "AlCl3* → AlCl3(g)", "rev-vdW-DF2": [1.83, 1.83, -2.4, 0.8, 3.0], "r²SCAN+rVV10": [1.8, 1.8, -2.2, 1.0, 3.2], "optB88-vdW": [1.92, 1.92, -3.5, -0.1, 2.3], "RPBE": [1.13, 1.13, 5.0, 6.9, 8.2], "log10_prefactor": 16.9}], "H2*": [{"step": "H2* → H2(g)", "rev-vdW-DF2": [0.05, 0.05, 11.3, 11.2, 11.2], "r²SCAN+rVV10": [0.05, 0.05, 11.3, 11.3, 11.2], "optB88-vdW": [0.06, 0.06, 11.2, 11.1, 11.1], "RPBE": [-0.01, 0.0, 12.0, 11.8, 11.6], "log10_prefactor": 11.7}, {"step": "H2* → 2 H*", "values": "as above"}], "iPr-amd*": [{"step": "iPr-amd* → CH3CH(CH3)NCCH3* + CH3CH(CH3)N*", "rev-vdW-DF2": [-1.0, 0.38, 9.0, 9.6, 10.0], "r²SCAN+rVV10": [-1.16, 0.38, 9.0, 9.6, 9.9], "optB88-vdW": [-1.08, 0.3, 9.9, 10.3, 10.6], "RPBE": [-0.88, 0.7, 5.6, 6.7, 7.5], "bonds_at_the_saddle": "C–N 1.96 Å", "log10_prefactor": 12.9}, {"step": "iPr-amd* → CH3CH(CH2)NC(CH3)NCH(CH3)CH3* + H*", "rev-vdW-DF2": [0.22, 1.39, -0.7, 1.6, 3.2], "r²SCAN+rVV10": [0.3, 1.4, -0.8, 1.5, 3.1], "optB88-vdW": [0.13, 1.44, -1.3, 1.1, 2.8], "RPBE": [0.27, 1.53, -2.2, 0.3, 2.1], "bonds_at_the_saddle": "C–H 1.56 Å", "log10_prefactor": 13.8}]}, "the_precursor_alone": {"about": "One dose and purge of the precursor on the clean face at 400 °C, in rev-vdW-DF2's simulation.", "gases_given_off_less_taken_up_per_nm2": {"H2(g)": 13, "CH3CCH(g)": 7.6, "C2H2(g)": 2.9, "[Cu(iPr-amd)]2(g)": -2.6, "CH3CH(CH3)NCHCH3(g)": 2.3, "C2H4(g)": 0.0063}, "left_on_each_nm2": {"N*": 8.1, "CH*": 1.0, "Al*": 0.94, "C*": 0.33, "Cu*": 0.14, "CH2C(CH2)N*": 0.088}, "one_of_its_routes": "2 CuAl2(s) + [Cu(iPr-amd)]2(g) → 4 CuAl(s) + 2 CH3CH(CH3)NCHCH3(g) + 2 CH3CCH(g) + 2 H2(g) + 2 N*", "steps": [{"step": "[Cu(iPr-amd)]2(g) → 2 Cu(iPr-amd)*", "values": "as above"}, {"step": "Cu(iPr-amd)* → Cu* + iPr-amd*", "times": "2", "values": "as above"}, {"step": "iPr-amd* → CH3CH(CH3)NCCH3* + CH3CH(CH3)N*", "times": "2", "values": "as above"}, {"step": "CH3CH(CH3)N* → CH3C(CH3)N* + H*", "times": "2", "rev-vdW-DF2": [0.84, 1.02, 3.5, 5.2, 6.4], "r²SCAN+rVV10": [0.99, 1.01, 3.6, 5.3, 6.4], "optB88-vdW": [0.78, 1.02, 3.5, 5.1, 6.3], "RPBE": [0.93, 1.08, 2.9, 4.6, 5.9], "bonds_at_the_saddle": "C–H 1.85 Å", "log10_prefactor": 14.1}, {"step": "CH3C(CH3)N* → CH3C(CH2)N* + H*", "times": "2", "rev-vdW-DF2": [0.19, 0.97, 4.6, 6.2, 7.3], "r²SCAN+rVV10": [0.13, 1.07, 3.5, 5.3, 6.5], "optB88-vdW": [0.16, 0.98, 4.5, 6.1, 7.2], "RPBE": [0.19, 0.93, 5.1, 6.5, 7.6], "bonds_at_the_saddle": "C–H 1.51 Å", "log10_prefactor": 14.7}, {"step": "CH3C(CH2)N* → CH2C(CH2)N* + H*", "times": "2", "rev-vdW-DF2": [-0.14, 1.12, 2.2, 4.0, 5.3], "r²SCAN+rVV10": [-0.02, 1.37, -0.4, 1.8, 3.4], "optB88-vdW": [-0.3, 1.01, 3.4, 4.9, 6.1], "RPBE": [-0.09, 1.13, 2.1, 3.9, 5.2], "bonds_at_the_saddle": "C–H 1.76 Å", "log10_prefactor": 13.8}, {"step": "CH2C(CH2)N* → CH2C(CH)N* + H*", "times": "2", "rev-vdW-DF2": [1.1, 1.97, -6.0, -2.6, -0.3], "r²SCAN+rVV10": [1.25, 2.06, -6.9, -3.4, -0.9], "optB88-vdW": [1.02, 1.98, -6.1, -2.7, -0.4], "RPBE": [1.09, 2.09, -7.2, -3.6, -1.1], "bonds_at_the_saddle": "C–H 1.77 Å", "log10_prefactor": 14.7}, {"step": "CH3CH(CH3)NCCH3* + H* → CH3CH(CH3)NCHCH3*", "times": "2", "rev-vdW-DF2": [-0.77, 0.34, 9.2, 9.9, 10.4], "r²SCAN+rVV10": [-0.97, 0.19, 10.8, 11.2, 11.5], "optB88-vdW": [-0.7, 0.39, 8.7, 9.5, 10.0], "RPBE": [-0.62, 0.35, 9.1, 9.8, 10.3], "bonds_at_the_saddle": "C–H 1.74 Å", "log10_prefactor": 12.9}, {"step": "CH3CH(CH3)NCHCH3* → CH3CH(CH3)NCHCH3(g)", "times": "2", "rev-vdW-DF2": [2.15, 2.15, -3.4, 0.5, 3.2], "r²SCAN+rVV10": [2.39, 2.39, -5.9, -1.6, 1.4], "optB88-vdW": [2.25, 2.25, -4.5, -0.4, 2.4], "RPBE": [0.86, 0.86, 10.4, 11.9, 12.9], "log10_prefactor": 19.4}, {"step": "CH2C(CH)N* → CH2CCH* + N*", "times": "2", "rev-vdW-DF2": [-0.63, 1.37, -0.3, 2.2, 3.9], "r²SCAN+rVV10": [-0.68, 1.49, -1.6, 1.1, 3.0], "optB88-vdW": [-0.69, 1.35, -0.1, 2.3, 4.0], "RPBE": [-0.62, 1.37, -0.3, 2.2, 3.9], "bonds_at_the_saddle": "C–N 2.07 Å", "log10_prefactor": 14.2}, {"step": "CH2CCH* + H* → CH3CCH*", "times": "2", "rev-vdW-DF2": [-0.21, 0.93, 3.4, 5.1, 6.3], "r²SCAN+rVV10": [-0.37, 0.97, 2.9, 4.7, 5.9], "optB88-vdW": [-0.11, 1.0, 2.6, 4.5, 5.8], "RPBE": [-0.32, 0.93, 3.4, 5.1, 6.3], "bonds_at_the_saddle": "C–H 1.70 Å", "log10_prefactor": 13.2}, {"step": "CH3CCH* → CH3CCH(g)", "times": "2", "rev-vdW-DF2": [2.21, 2.21, -5.9, -1.9, 0.8], "r²SCAN+rVV10": [2.45, 2.45, -8.5, -4.1, -1.0], "optB88-vdW": [2.25, 2.25, -6.3, -2.3, 0.6], "RPBE": [1.58, 1.58, 0.8, 3.6, 5.5], "log10_prefactor": 17.5}, {"step": "2 H* → H2*", "times": "2", "rev-vdW-DF2": [0.13, 0.76, 5.3, 6.6, 7.6], "r²SCAN+rVV10": [0.1, 0.66, 6.5, 7.6, 8.4], "optB88-vdW": [0.22, 0.9, 3.9, 5.5, 6.6], "RPBE": [0.07, 0.81, 4.8, 6.2, 7.2], "bonds_at_the_saddle": "H–H 1.10 Å", "log10_prefactor": 13.3}, {"step": "H2* → H2(g)", "times": "2", "values": "as above"}, {"step": "Cu* → Cu(s)", "times": "2", "values": "as above"}, {"step": "CuAl2(s) → CuAl(s) + Al*", "times": "2", "reaction_energy_eV": {"rev-vdW-DF2": 0.12, "r²SCAN+rVV10": 0.16, "optB88-vdW": 0.06, "RPBE": 0.08}}, {"step": "Cu(s) + Al* → CuAl(s)", "times": "2", "values": "as above"}]}, "by_thermodynamics": {"about": "Each reactant's most favourable overall reaction by itself or with the film, whatever its rate, among the calculated solids and this network's gases, by rev-vdW-DF2's free energy at 300 °C.", "[Cu(iPr-amd)]2": {"reaction": "82/3 CuAl2(s) + [Cu(iPr-amd)]2(g) → 16/3 Al4C3(s) + 88/3 CuAl(s) + 4 AlN(s) + 17 H2(g)", "electronic energy, and free energy at 200, 300 and 400 °C with each gas at 1 bar, in eV": {"rev-vdW-DF2": [-14.04, -25.14, -26.61, -28.1], "r²SCAN+rVV10": [-17.19, -28.29, -29.75, -31.24], "optB88-vdW": [-18.0, -29.1, -30.56, -32.05], "RPBE": [-6.79, -17.88, -19.35, -20.84]}, "agreement": "The functionals agree on the sign at 300 °C, where they differ by up to 11.21 eV, or 42% of its mean size."}, "AlCl3": {"reaction": "AlCl3(g) → 1/2 [AlCl3]2(g)", "electronic energy, and free energy at 200, 300 and 400 °C with each gas at 1 bar, in eV": {"rev-vdW-DF2": [-0.63, -0.22, -0.14, -0.06], "r²SCAN+rVV10": [-0.72, -0.3, -0.23, -0.15], "optB88-vdW": [-0.65, -0.24, -0.16, -0.08], "RPBE": [-0.46, -0.05, 0.03, 0.11]}, "agreement": "The functionals disagree on the sign at 300 °C, where they differ by up to 0.26 eV, or 186% of its mean size."}, "H2": "none"}, "decomposition_in_the_gas": {"method": "Single points in Gaussian bases in our DFT code, on PBE0-D3(BJ) structures, for the single steps that a search with the learned potential OrbMol-v2 found likeliest. Saddles have transition-state theory's rates, and bonds that break without one a ceiling, from rejoining at every collision. The rates are for 10 Pa of the vapour in 100 Pa of N2, and are forward ones alone, so less is lost where the products rejoin. Surfaces, chains and routes of several steps aren't counted, and can be far faster. Against 5 measured rates of silanes' and aluminium alkyls' eliminations at high pressure, the rates were off by a mean factor of 18.1 in ωB97M-V, 19.8 in PBE0-D3(BJ) and 86.0 in r²SCAN-D4. As free-energy barriers, in ωB97M-V, 8 differences between them of over 0.2 eV (0.68 on average) were 29% off, and 100% had the right sign. So ωB97M-V missed our pass mark (tenfold, with differences under 50% off and 85% right in sign). No transition metal's rate was checked, nor the slowing at low pressure. These rates aren't in the simulation.", "[Cu(iPr-amd)]2": {"fastest_at_400_°C": "Cu(iPr-amd) → CuH + CH3CH(CH3)NC(CH3)NC(CH3)CH3", "doubts": ["These are the rates of the route through single Cu(iPr-amd) alone, and neither the vapour's rate nor a ceiling on it: at 300 °C it's mostly oligomers, which may decompose far faster by themselves."], "log10 of the calculated channels' forward rate per second at 200, 300 and 400 °C": {"ωB97M-V": [-9.6, -4.2, -0.9], "PBE0-D3(BJ)": [-11.1, -5.0, -1.5], "r²SCAN-D4": [-12.3, -6.6, -3.1], "ωB97M(2)": [-13.4, -6.9, -2.8]}, "notes_on_the_results": {"doubts": ["The splitting of Cu2(iPr-amd)2 isn't counted as decomposition. In ωB97M-V, under 0.1% of the formula units in 10 Pa are single Cu(iPr-amd) at 100 °C, and under 0.1% at 400 °C. The total lacks their reactions with each other, and the oligomers' own channels."]}}, "AlCl3": {"fastest_at_400_°C": "AlCl3 → AlCl2 + Cl", "log10 of a ceiling on the calculated channels' forward rate per second at 200, 300 and 400 °C": {"ωB97M-V": [-40.4, -30.4, -24.0], "PBE0-D3(BJ)": [-38.6, -28.8, -22.6], "r²SCAN-D4": [-38.8, -29.1, -22.9], "ωB97M(2)": [-39.3, -29.6, -23.4], "CCSD(T)": [-39.3, -29.6, -23.4]}, "notes_on_the_results": {"doubts": ["The splitting of Al2Cl6 isn't counted as decomposition. In ωB97M-V, 0.134% of the formula units in 10 Pa are single AlCl3 at 100 °C, and 99.8% at 400 °C. The total lacks their reactions with each other, and the oligomers' own channels."]}}, "H2": {"fastest_at_400_°C": "H2 → 2 H", "log10 of a ceiling on the calculated channels' forward rate per second at 200, 300 and 400 °C": {"ωB97M-V": [-39.8, -31.6, -25.8], "PBE0-D3(BJ)": [-38.0, -30.1, -24.5], "r²SCAN-D4": [-39.4, -31.3, -25.6], "ωB97M(2)": [-39.8, -31.6, -25.8], "CCSD(T)": [-40.2, -31.9, -26.1]}}}}, "simulated_growth": {"about": "Simulated every 25 °C. Growth is the metal's atoms a nm² in the last cycle, and counts from 0.15. It's unlimited, as in chemical vapour deposition, if it's over 30 or if a dose of the precursor by itself still deposits over a quarter as much after 200 to 1,900 s of it, on the shared steps, which lack any traps or routes that this cycle's add. That deposit may then still be changing, by tenfold or more. What one reactant deposits otherwise is named at about that share, and etching is a net loss of the metal. Such rates assume an endless supply of gas. Self-limited growth needn't be saturated, since the cycle may clear the residues that stop a reactant by itself. A window is where growth is self-limited, the metal's share of the deposit is within 9 at.% of the film's, the precursor doesn't go on depositing with its residues, and no foreign solid is named. One is named only if it's favoured at the end of every dose (in unlimited growth, of the precursor's), among the elements and the incomplete set of compounds, nearly all binary, that were calculated. The face also has to hold over one atom a nm² of each of its foreign elements, even if only in whole ligands, so a solid may be favoured within a window too. Of several, the one that gains most for each of its atoms is named, though another may be more stable. Where the cycles swing, and no solid passes that test in all of them, one that passes it in over half of them is named. All four functionals put every checked deposition from a halide, a carbonyl or RuO4 too far uphill, by about half of its enthalpy's mean size, so a lack of growth, or etching, may be false even where they agree.", "doubt": "As the precursor lands, a ligand already lets go of much of its hold on the metal, so its binding includes that, and its first barriers aren't those of the whole molecule. Whether a search finds such a form is partly chance, and can make similar precursors' binding differ by over 2 eV. The precursor's carbon has no sink in the model's main runs, so any that stays shuts the face, and limits the growth by assumption. A lack of deposition by the precursor alone, or a window's upper end, is therefore no sign that it's stable. In the other limit, if its carbon can also become graphite with no barrier, which may be too easy, the precursor alone still stops up to 650 °C in rev-vdW-DF2. Other residues, or fragments that don't reach bare C, can still shut the face, so that is no sign of stability either. At 200 °C in RPBE the cycles don't settle, but swing, and their mean is given. Such swings need the model's uniform layer, and may not be real. Near or below the simulated amounts of Cu* and N*, DFT's layers rebuild the face or react, so their saturation is unsure, and a real face may go on reacting.", "rev-vdW-DF2": {"outcomes": {"50 to 125 °C": "no growth of CuAl2, with solid AlN favoured", "150 to 275 °C": "no growth of CuAl2, with solid C favoured", "300 to 325 °C": "no growth of CuAl2, with solid AlN favoured", "350 to 525 °C": "no growth of CuAl2", "550 to 600 °C": "etching", "625 to 650 °C": "etching; a dose converts or removes nearly all of the main solid within reach, so the amounts may depend on that assumed depth"}, "°C": [100, 150, 200, 250, 300, 350, 400], "Cu in a cycle": [0, 0.0097, 0, 0, 0, 0, 0], "Al in a cycle": [0, 0, -0.006, -0.0095, -0.015, 0, 0], "Cu from the precursor alone, with no sink for its carbon": [0, 0, 0, 0, 0.011, 0, 0], "Cu from the precursor alone, if its residues can form solids, and its carbon graphite, with no barrier": [0, 0, 0, 0, 0.011, 0, 0], "still_changing_in_the_last_cycle": "275 °C", "where_the_film_loses_almost_only_Al,_which_can't_last": "325 °C", "C left in broken ligands by its first dose": [13, 13, 12, 12, 12, 9.6, 1.8], "at_400_°C_where_the_cycles_give_no_growth": {"left_on_each_nm2": {"N*": 11, "Cu*": 7.0, "Cl*": 5.2}, "most_limiting_step": "The face is still slowly filling with N, of which the doses remove less than they bring."}}, "r²SCAN+rVV10": {"outcomes": {"50 to 175 °C": "no growth of CuAl2, with solid AlN favoured", "200 to 300 °C": "no growth of CuAl2, with solid C favoured", "325 to 550 °C": "no growth of CuAl2, with solid AlN favoured", "575 to 650 °C": "no growth of CuAl2"}, "°C": [100, 150, 200, 250, 300, 350, 400], "Cu in a cycle": [0, 0, 0, 0, 0.0071, 0.015, 0], "Al in a cycle": [0, 0, -0.0068, -0.0063, -0.0073, 0.011, 0], "Cu from the precursor alone, with no sink for its carbon": [0, 0, 0, 0, 0, 0.021, 0], "Cu from the precursor alone, if its residues can form solids, and its carbon graphite, with no barrier": [0, 0, 0, 0, 0, 0.022, 0], "still_changing_in_the_last_cycle": "75 to 100, 275 and 375 °C", "earlier_cycles_that_did_grow_where_the_last_doesn't,_if_ten_or_more": {"50 °C": 11}, "C left in broken ligands by its first dose": [14, 13, 13, 12, 12, 11, 7.9], "at_400_°C_where_the_cycles_give_no_growth": {"left_on_each_nm2": {"N*": 11, "Cl*": 3.9, "Cu*": 1.1}, "most_limiting_step": "The face is still slowly filling with N, of which the doses remove less than they bring."}}, "optB88-vdW": {"outcomes": {"50 to 125 °C": "no growth of CuAl2, with solid AlN favoured", "150 to 250 °C": "no growth of CuAl2, with solid C favoured", "275 to 300 °C": "no growth of CuAl2, with solid AlN favoured", "325 to 525 °C": "no growth of CuAl2", "550 to 575 °C": "etching", "600 to 650 °C": "etching; a dose converts or removes nearly all of the main solid within reach, so the amounts may depend on that assumed depth"}, "°C": [100, 150, 200, 250, 300, 350, 400], "Cu in a cycle": [0, 0.0052, -0.0081, -0.016, 0, 0, 0], "Al in a cycle": [-0.02, 0, -0.018, -0.042, -0.093, 0, 0], "Cu from the precursor alone, with no sink for its carbon": [0, 0, 0, 0, 0.011, 0, 0], "Cu from the precursor alone, if its residues can form solids, and its carbon graphite, with no barrier": [0, 0, 0, 0, 0.011, 0, 0], "still_changing_in_the_last_cycle": "150, 225 and 275 to 300 °C", "where_the_film_loses_almost_only_Al,_which_can't_last": "100 to 125 °C", "earlier_cycles_that_did_grow_where_the_last_doesn't,_if_ten_or_more": {"200 °C": 10}, "C left in broken ligands by its first dose": [13, 13, 12, 12, 11, 9.1, 1.8], "at_400_°C_where_the_cycles_give_no_growth": {"left_on_each_nm2": {"N*": 11, "Cu*": 9.1, "Cl*": 7.6}, "most_limiting_step": "The face is still slowly filling with N, of which the doses remove less than they bring."}}, "RPBE": {"outcomes": {"50 to 75 °C": "no growth of CuAl2, with solid AlN favoured", "100 to 250 °C": "no growth of CuAl2, with solid C favoured", "275 °C": "no growth of CuAl2, with solid AlN favoured", "300 to 400 °C": "no growth of CuAl2", "425 to 450 °C": "etching", "475 to 650 °C": "etching; a dose converts or removes nearly all of the main solid within reach, so the amounts may depend on that assumed depth"}, "°C": [100, 150, 200, 250, 300, 350, 400], "Cu in a cycle": [0.005, 0, -0.012, 0.019, 0, 0, -0.029], "Al in a cycle": [0, -0.0098, -0.031, -0.0053, 0, 0, -0.059], "Cu from the precursor alone, with no sink for its carbon": [0.0096, 0, 0, 0, 0.013, 0, 0], "Cu from the precursor alone, if its residues can form solids, and its carbon graphite, with no barrier": [0.0096, 0, 0, 0, 0.013, 0, 0], "still_changing_in_the_last_cycle": "175 and 225 to 300 °C", "earlier_cycles_that_did_grow_where_the_last_doesn't,_if_ten_or_more": {"300 °C": 12}, "where_the_layer_swings_from_cycle_to_cycle_so_that_the_last_ones'_mean_is_given": "200 °C", "C left in broken ligands by its first dose": [12, 11, 10, 10, 9.8, 7.8, 1.6], "at_400_°C_where_the_cycles_give_no_growth": {"left_on_each_nm2": {"Cu*": 11, "N*": 10, "Cl*": 3.9, "CH*": 0.22}}}, "rev-vdW-DF2, if every adsorbate crowds every other": {"50 to 125 °C": "no growth of CuAl2, with solid AlN favoured", "150 to 275 °C": "no growth of CuAl2, with solid C favoured", "300 to 325 °C": "no growth of CuAl2, with solid AlN favoured", "350 to 575 °C": "no growth of CuAl2", "600 to 650 °C": "etching"}, "rev-vdW-DF2, if a metal atom can join or leave the film with one halogen, as at a kink": {"50 to 125 °C": "no growth of CuAl2, with solid AlN favoured", "150 to 275 °C": "no growth of CuAl2, with solid C favoured", "300 to 325 °C": "no growth of CuAl2, with solid AlN favoured", "350 to 525 °C": "no growth of CuAl2", "550 to 600 °C": "etching", "625 to 650 °C": "etching; a dose converts or removes nearly all of the main solid within reach, so the amounts may depend on that assumed depth"}}, "one_simulated_cycle": {"about": "Cycle 100 of rev-vdW-DF2's simulation at 400 °C, on each nm². Only the largest amounts are given.", "doses": [{"dose": "[Cu(iPr-amd)]2", "gases_given_off_less_taken_up": {}, "left_after_its_purge": {"N*": 11, "Cu*": 7.0, "Cl*": 5.2}, "change_in_solids": {}}, {"dose": "AlCl3", "gases_given_off_less_taken_up": {"AlCl(g)": 0.92, "AlCl3(g)": -0.9, "[AlCl3]2(g)": -0.011}, "left_after_its_purge": {"N*": 11, "Cu*": 7.0, "Cl*": 7.0}, "change_in_solids": {}}, {"dose": "H2", "gases_given_off_less_taken_up": {"HCl(g)": 1.8, "H2(g)": -0.92}, "left_after_its_purge": {"N*": 11, "Cu*": 7.0, "Cl*": 5.2}, "change_in_solids": {}}]}, "simulated_window_up_to_400_°C": {"rev-vdW-DF2": "none", "r²SCAN+rVV10": "none", "optB88-vdW": "none", "RPBE": "none", "agreement": "No functional has one.", "rev-vdW-DF2, if every adsorbate crowds every other": "none", "rev-vdW-DF2, if a metal atom can join or leave the film with one halogen, as at a kink": "none"}}